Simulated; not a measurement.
{"formula": "NaLiTe", "space_group": "Pnma", "property": "relaxed structure and formation energy", "method": {"name": "r²SCAN+rVV10", "program": "dft", "known_error": "On compounds with a large volume per atom in our tests, it missed measured formation enthalpies by 0.06 eV per atom and volumes by 1.7% on average. Its competing phases and elements may have used any of our builds. Put on one zero, their energies agreed within 0.13 meV per atom in nine of ten, but about one magnetic run in fifty ended in another state."}, "notes": ["The values with spin–orbit coupling rest on a further run, with no atom moved. All the others leave it out.", "The hull is built from a list of measured and predicted phases of these elements, in the same method. Most of those were relaxed by a learned potential and then loosely by DFT, which in a few left the potential's cell as it was.", "The formation energy is relative to bcc Na, bcc Li and trigonal Te.", "The gap in r²SCAN+rVV10 is typically 20 to 30% too narrow, by our tests.", "With spin–orbit coupling a gap in r²SCAN+rVV10 is usually too narrow, so it needn't be nearer the real one than the gap without."], "structure": {"cell": {"a": 7.641, "b": 4.565, "c": 8.29}, "sites": [["Na", "4c", 0.0151, 0.25, 0.1855], ["Li", "4c", 0.1428, 0.25, 0.5711], ["Te", "4c", 0.2738, 0.25, 0.8921]], "relaxed_in": "r²SCAN+rVV10", "before_relaxation": {"source": "a measured one from the Crystallography Open Database", "space_group": "Pnma", "cell": {"a": 7.74, "b": 4.624, "c": 8.406}, "sites": [["Na", "4c", 0.0134, 0.25, 0.1947], ["Li", "4c", 0.1567, 0.25, 0.5751], ["Te", "4c", 0.2486, 0.25, 0.8934]]}}, "values": {"formation_energy_eV_per_atom": -1.166, "energy_above_hull_meV_per_atom": 0, "cohesive_energy_eV_per_atom": 2.92, "band_gap_eV": 3.11, "gap_is_direct": true, "least_direct_gap_eV": 3.11, "density_g_per_cm3": 3.62, "volume_Å3_per_atom": 24.1, "magnetic_order": "none", "formation_energy_with_spin_orbit_eV_per_atom": -1.159, "band_gap_with_spin_orbit_eV": 2.89, "least_direct_gap_with_spin_orbit_eV": 2.89, "dimensions_of_bonding": 3, "is_polar": false, "nearest_neighbours_Å": {"Li–Te": 2.8, "Na–Te": 3.13}, "neighbours": {"Na": "5 Te (1 at 3.13, 2 at 3.24 and 2 at 3.28 Å) and 3 Li (2 at 3.28 and 1 at 3.34 Å)", "Li": "4 Te (2 at 2.80 and 2 at 2.84 Å) [LiTe₄ tetrahedron, angles 104 to 115°]", "Te": "4 Li (2 at 2.80 and 2 at 2.84 Å) and 5 Na (1 at 3.13, 2 at 3.24 and 2 at 3.28 Å)"}, "shortest_distances_of_other_pairs_Å": {"Li–Li": 3.37, "Na–Na": 3.84}, "lowest_mixture_of_other_formulas": [{"formula": "Li2Te", "space_group": "Fm-3m", "share_of_atoms": 0.5, "formation_energy_eV_per_atom": -1.178, "structure_is_from": "the Materials Project"}, {"formula": "Na2Te", "space_group": "Fm-3m", "share_of_atoms": 0.5, "formation_energy_eV_per_atom": -1.104, "structure_is_from": "the Materials Project"}], "energy_above_that_mixture_meV_per_atom": -25}, "measured": ["Measured at an unlisted temperature: a = 7.740 Å, b = 4.624 Å and c = 8.406 Å (Zeitschrift für Naturforschung B 44, 1602, 1989; COD 7222982). The relaxed volume is 3.9% smaller. In the measured cell, the relaxed fractional coordinates put every atom within 0.20 Å of its measured place.", "Measured: volume 25.07 Å³/atom (diffraction)."], "notes_on_the_results": {"notes": ["DFT reaches this structure both by itself and after a learned potential has taken the relaxation's first steps. No distortion of lower symmetry was looked for, except any that an order of spins or orbitals brings, so the crystal may be unstable against one.", "Through its 5 Te, Na shares edges with 6 Na and 6 Li, and corners with 8 Na (Na–Te–Na 136°) and 8 Li. Through its 4 Te, Li shares edges with 6 Na and 2 Li, and corners with 8 Na and 8 Li (Li–Te–Li 109 to 125°).", "Another structure of this formula, one built by analogy with a form of KLiTe, in space group P4/nmm, lies 4 meV per atom above the crystal, which counts as a tie, and its volume is about 2% larger.", "The relaxed crystal is itself among the listed phases, one from the Materials Project, and the Materials Project or the COD lists a sample in its space group.", "No moments survive from a start with parallel spins.", "The band gap is direct, at Γ."]}, "run_times": {"relaxation_and_ground_state": ["r²SCAN+rVV10 single point, 4 runs (12 atoms): from 6 s (24 k-points) to 14 s (144 k-points) on 4 vCPUs (AMD EPYC), summing to 45 s.", "r²SCAN+rVV10 relaxation (12 atoms, 45 k-points, 5 steps): 8 s on 16 vCPUs (AMD EPYC).", "r²SCAN+rVV10 relaxation (12 atoms, 24 k-points, 5 steps): 12 s on 4 vCPUs (AMD EPYC).", "r²SCAN+rVV10 single point with band energies (12 atoms, 45 k-points, bands at 69 k-points): 7 s on 16 vCPUs (AMD EPYC).", "r²SCAN+rVV10 single point with band energies, 2 runs (12 atoms, 45 k-points): 8 s (bands at 10 k-points) and 8 s (bands at 6 k-points) on 4 vCPUs (AMD EPYC).", "r²SCAN+rVV10+SOC single point with band energies, 2 runs (12 atoms, 24 k-points): 11 s (with a search for the band edges over many further k-points) and 14 s (bands at 14 k-points) on 16 vCPUs (AMD EPYC).", "Together these used 16 vCPU-minutes."]}}